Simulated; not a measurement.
{"formula": "HgCd4Te5", "space_group": "R3m", "property": "surface energy and band edges", "of": {"face": "(1 1 -2 3)", "terminations": ["Te, with Cd at 0.11 Å, Te at 0.46 Å, Cd at 0.57 Å, Te at 0.92 Å, Cd at 1.03 Å, Te at 1.37 Å and Cd at 1.49 Å beneath it as cut", "Hg, with Te at 0.12 Å beneath it as cut"]}, "method": {"name": "r²SCAN+rVV10 on a slab, with HSE06 for the band edges that are marked so", "program": "dft", "known_error": "We haven't tested such a face's values against measurement."}, "notes": ["The cut breaks 5.3 Cd–Te (2.82 Å) and 2.0 Hg–Te (2.83 Å) bonds per nm², for the two new faces together.", "The slab's two sides differ, so its energy and stress are their means, and any pair of numbers is in the order of the terminations.", "The slab is bare and stoichiometric. A learned potential (PET-OMat) chose its cut and starting positions, from which r²SCAN+rVV10 relaxed it, with its middle held. A reconstruction may have been missed.", "The remaining notes are on the crystal's structure and ground state.", "The ground state's two gaps alone don't show whether spin–orbit coupling has inverted the bands.", "Without spin–orbit coupling, a narrow gap in r²SCAN+rVV10 of a compound of Sb, Te, Hg or Tl can be too wide as well as too narrow.", "With spin–orbit coupling a gap in r²SCAN+rVV10 is usually too narrow, unless the bands are inverted, so it needn't be nearer the real one than the gap without."], "caution": "Some of these results are doubtful; see the notes after them.", "structure": {"cell": {"a": 4.61, "c": 56.435}, "sites": [["Hg", "3a", 0, 0, 0], ["Cd", "3a", 0, 0, 0.2], ["Cd", "3a", 0, 0, 0.3999], ["Cd", "3a", 0, 0, 0.5999], ["Cd", "3a", 0, 0, 0.8], ["Te", "3a", 0, 0, 0.0501], ["Te", "3a", 0, 0, 0.25], ["Te", "3a", 0, 0, 0.45], ["Te", "3a", 0, 0, 0.6499], ["Te", "3a", 0, 0, 0.85]], "relaxed_in": "r²SCAN+rVV10", "starting_structure": "a calculated one from the Alexandria database", "slab": {"atoms": 80, "thickness_A": 18.3, "surface_cell": {"a": 7.99, "b": 19.0, "gamma": 94.0}}}, "values": {"mean_surface_energy_J_per_m2": 0.4, "ionisation_energy_eV": null, "electron_affinity_eV": null, "mean_tensile_surface_stress_averaged_over_directions_N_per_m": 0.2, "outer_atoms_move_out_from_slab_middle_A": [{"Te": 0.18}, {"Hg": -1.01}]}, "ground_state": {"method": "r²SCAN+rVV10", "program": "dft", "energy_above_hull_meV_per_atom": 2, "magnetic_order": "none"}, "notes_on_the_results": {"notes": ["Once relaxed, the slab seems to have an electric field inside, which tilts its levels from one face to the other. So its levels are unreliable, and aren't given as values.", "Relaxing moves Hg atoms by up to 1.3 Å, so the values are of a face that has rearranged, and may no longer end as it was cut.", "The values leave out spin–orbit coupling, which takes the crystal's gap from 0.62 to 0.37 eV, and can move both band edges. If it inverts the bands, the real face may have states that cross the gap.", "Another cut of this face, which the learned potential puts about as low or lower, wasn't calculated to the end or failed a check."]}, "run_times": {"this_property": ["The learned potential PET-OMat, first guess at the structure, which DFT may not use (10 atoms): 9 s on 4 vCPUs (AMD EPYC).", "The learned potential PET-OMat, screening and relaxations of candidate slabs, 4 runs (at most 128 atoms): from 74 s (1 face) to 8.1 min (14 faces) on 16 vCPUs (AMD EPYC), summing to 12 min.", "r²SCAN+rVV10 relaxation in a fixed cell, 2 runs (50 atoms, cell with vacuum): 6 s (5 k-points, 4 steps) and 6 s (6 k-points, 5 steps) on one H100 GPU.", "r²SCAN+rVV10 relaxation in a fixed cell (50 atoms, 6 k-points, cell with vacuum, 6 steps): 2.3 min on 16 vCPUs (AMD EPYC).", "r²SCAN+rVV10 single point, 4 runs: from 29 s (10 atoms, 120 k-points) to 11 min (50 atoms, 8 k-points, cell with vacuum) on 4 vCPUs, summing to 20 min.", "r²SCAN+rVV10 single point (10 atoms, 105 k-points): 18 s on 16 vCPUs (AMD EPYC).", "r²SCAN+rVV10 single point (50 atoms, 8 k-points, cell with vacuum): 5 s on one H100 GPU.", "r²SCAN+rVV10 relaxation in a fixed cell, 3 runs (80 atoms, cell with vacuum): from 3.0 min (6 k-points, 6 steps) to 6.7 min (6 k-points, 7 steps) on 16 vCPUs (AMD EPYC), summing to 13 min.", "r²SCAN+rVV10 single point, 20 runs: from 24 s (50 atoms, 3 k-points, cell with vacuum) to 12 min (100 atoms, 18 k-points, cell with vacuum) on 16 vCPUs (AMD EPYC), summing to 56 min.", "r²SCAN+rVV10 single point (10 atoms, 126 k-points): 56 s on 4 vCPUs (AMD EPYC).", "r²SCAN+rVV10 single point (160 atoms, 12 k-points, cell with vacuum): 16 min on 32 vCPUs (Intel Xeon).", "r²SCAN+rVV10 single point with band energies, 3 runs (80 atoms, cell with vacuum): from 4.5 min (8 k-points, bands at 11 k-points) to 5.6 min (7 k-points, bands at 13 k-points) on 16 vCPUs (AMD EPYC), summing to 15 min.", "r²SCAN+rVV10 single point with band energies, 2 runs (10 atoms, bands at 1 k-point): 14 s (49 k-points) and 16 s (64 k-points) on 4 vCPUs (AMD EPYC).", "HSE06 single point (10 atoms, 49 k-points): 19 s on 16 vCPUs (AMD EPYC).", "HSE06 single point, 3 runs (50 atoms, cell with vacuum): from 4.4 min to 6.1 min (both of those: 3 k-points) on 16 vCPUs (AMD EPYC), summing to 16 min.", "Together these used 41 vCPU-hours and 18 s of an H100.", "These runs were for 6 cuts of its faces together."]}}